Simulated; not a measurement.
{"formula": "Li2Cr3WO8", "space_group": "Cc", "property": "Bader charges", "method": {"name": "r²SCAN+U (U = 1 eV on Cr and 3 eV on W), with Bader's analysis of the density", "program": "our DFT code", "known_error": "In our tests on over 100 crystals, our DFT code's and VASP's mean charges of an element differed by 0.01 e in the median, and by about 0.3 e at most, in perchlorates, where our DFT code's match a calculation with all the electrons."}, "notes": ["Sites are numbered by element in the order of the structure's list, and are given only where an element's atoms differ by 0.05 e or more.", "A Bader charge is not an oxidation state: in a salt it's usually smaller, and in an alloy it also counts how the atoms share the space.", "Our own script averages the atoms' charges, and gives any maximum of the density on a bond between two like atoms of a non-metal or metalloid to those atoms.", "The values leave out spin–orbit coupling.", "The remaining notes are on the crystal's structure and ground state.", "The gap in r²SCAN+U may be too narrow, but a U on Mo or W can also open a gap in a crystal that is really a metal.", "The magnetic orders were compared without spin–orbit coupling, which is strong on W, and can change which is lowest.", "r²SCAN+U can choose the wrong magnetic order, or give one to a crystal that really has none.", "With a U, an order of the d orbitals can distort a crystal far more than it really does."], "caution": "The crystal's structure or ground state is in some doubt; see the notes after the results.", "values": {"mean_charges_e": {"Li": 0.89, "Cr": 1.85, "W": 2.9, "O": -1.28}, "charges_of_unlike_sites_e": {"O1": -1.27, "O2": -1.3, "O3": -1.25, "O4": -1.28, "O5": -1.29, "O6": -1.27, "O7": -1.3, "O8": -1.28}, "mean_basin_volumes_Å3": {"Li": 2.9, "Cr": 7.7, "W": 9.9, "O": 12.7}}, "structure": {"cell": {"a": 5.82, "b": 10.148, "c": 9.522, "beta": 90.56}, "sites": [["Li", "4a", 0, 0.0016, 0], ["Li", "4a", 0.0001, 0.3335, 0.4107], ["Cr", "4a", 0.0042, 0.1702, 0.7216], ["Cr", "4a", 0.2466, 0.4146, 0.7221], ["Cr", "4a", 0.2558, 0.0835, 0.2205], ["W", "4a", 0.0007, 0.3342, 0.9954], ["O", "4a", 0.0009, 0.4822, 0.8497], ["O", "4a", 0.0016, 0.0013, 0.8162], ["O", "4a", 0.2237, 0.2611, 0.8478], ["O", "4a", 0.2435, 0.413, 0.101], ["O", "4a", 0.2458, 0.084, 0.6029], ["O", "4a", 0.2832, 0.2382, 0.3531], ["O", "4a", 0.4978, 0.3344, 0.6032], ["O", "4a", 0.4998, 0.1669, 0.1137]], "relaxed_in": "r²SCAN+U (U = 1 eV on Cr and 3 eV on W)", "starting_structure": "a calculated one from the Materials Project"}, "ground_state": {"method": "r²SCAN+U", "program": "our DFT code", "energy_above_hull_meV_per_atom": 19, "magnetic_order": "ferrimagnetic", "kind_of_order_is_decided_in_this_method": false}, "notes_on_the_results": {"notes": ["The remaining notes are on the crystal's structure and ground state.", "The crystal's relaxation began in space group P6_3mc with 28 atoms in the primitive cell, and didn't keep that symmetry.", "The lowest calculated mixture of competing phases rests on the fitted energy of W, with which that metal's compounds are usually off by 0.1 eV for each of its atoms, and seldom by over 0.3. Alloys and other metal-rich compounds of W are left out in r²SCAN+U, and one of them might lower the mixture.", "The magnetic order is undecided, since the lowest states are too close to rank with confidence.", "The gap depends on the order: in r²SCAN+U and on the same k-points, another state, with opposed spins and no net moment, has a gap that is 0.30 eV wider."]}, "run_times": {"this_property": ["Our DFT code, r²SCAN+U single point with Bader charges (28 atoms, 128 k-points, spin-polarised): 2.0 min on 16 vCPUs (Intel Xeon)."]}}